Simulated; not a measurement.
{"material": "amorphous Ge₂₉As₁₄Sb₆Te₅₁", "family": "selector and phase-change alloys", "design": {"base": "Te", "second": "Sb", "second_percent": 6, "third": "Ge", "third_percent": 29, "fourth": "As", "fourth_percent": 14}, "nominal_atomic_percent": {"As": 14.0, "Ge": 29.0, "Sb": 6.0, "Te": 51.0}, "method": "One cell of this glass, which learned potentials quenched from the melt and DFT then relaxed. One cell's values scatter about the glass's. The melts were cooled under a load, which was chosen to bring six trial glasses near their measured densities. So fast a quench leaves more disorder than a real glass has, and the composition may really crystallise or unmix. The cells were relaxed in r²SCAN+rVV10 at one k-point, without spin, first by VASP and then more tightly by our DFT code, which moved this cell's atoms by up to 0.06 Å. The density, the neighbours, the spectrum and HSE06's levels are our DFT code's, of the cells as it left them. The moduli, the formation energy and any dielectric constant are VASP's, of the cells as VASP had left them. A cell counts as relaxed if no force is over 0.15 eV/Å. A learned potential proposes how the ions follow a strain or a field, and directions in which it slides are pinned. That can leave one cell's modulus a fifth too high. The moduli are Voigt's averages, an upper bound. Neighbours are counted within 0.4 Å of the sum of their covalent radii but not across four-membered rings, and their means are over the atoms. The mean bond length averages each kind of bond's median. The formation energy is from the elements' crystals and molecules, whose runs had their own cutoff and k-meshes, with no correction. The electrons' responses are plain r²SCAN's. The spectrum is our DFT code's, of independent electrons on a 2×2×2 mesh, with the empty bands raised by HSE06's shift. Tauc's line is fitted where α is 100,000 to 400,000 per cm. The index is at 1550 nm, from that spectrum alone. The index leaves out the defects' absorption, below the Tauc gap or under 0.25 eV in r²SCAN. A nearly gapless cell's index can be a fifth from the others'. In plain r²SCAN this cell's gap is 0.28 eV at Γ, but 0.02 eV on the spectrum's mesh, so a gap at Γ overstates its band gap.", "check_against_measurements": {"summary": "Against measurements on chalcogenide films and glasses, this method's mean error, and its root-mean-square error in a change, were: density 3% low and 4% (32 cases, and 1 with no value); Young's modulus 14% low and 20% (32 cases); index 7% high and 11% (18 cases); dielectric constant κ 4% high and 24% (8 cases, and 2 with no value); Tauc gap 22% low and 29% (27 cases). Over amorphous materials of all sorts, they were 1% high and 2% for 50 bond lengths, and 1% high and 13% for 53 coordination numbers. Between like materials the Tauc gap did no better than predicting no change. There were too few cases to judge dielectric constant κ. No formation energy or thermal conductivity was compared. The check didn't have our DFT code's relaxation, spectra and levels, so the errors with those are untested.", "properties": {"density": {"bar": "met", "least_change_taken_as_resolved": "10%"}, "Young's modulus": {"bar": "missed, with an error in a change of 20%, against a bar of 13% and 44% for predicting no change", "least_change_taken_as_resolved": "22%"}, "refractive index": {"bar": "missed, with an error in a change of 11%, against a bar of 3.5% and 22% for predicting no change", "least_change_taken_as_resolved": "13%"}, "mean bond length": {"bar": "missed, with an error in a change of 2.7% among films, against a bar of 2% and 22% for predicting no change", "least_change_taken_as_resolved": "4%"}, "mean coordination number": {"bar": "missed, with an error in a change of 13% (15% among films), against a bar of 10% and 69% for predicting no change", "least_change_taken_as_resolved": "17%"}}, "failed": {"Tauc gap, between like materials": "an error in a change of 29%, against a bar of 9% and 24% for predicting no change"}}, "atoms_in_the_cell": {"As": 14, "Ge": 29, "Sb": 6, "Te": 51}, "density_g_per_cm3": 5.518, "youngs_modulus_gpa": null, "mean_coordination": 2.76, "mean_bond_length_angstrom": 2.706, "formation_energy_ev_per_atom": 0.062, "refractive_index": 4.527, "tauc_gap_ev": 0.466, "bulk_modulus_gpa": null, "shear_modulus_gpa": null, "hse06_gap_between_levels_at_gamma_ev": 0.437, "failures": ["It gave no response to a field. As VASP had left it, its gap in r²SCAN is under 0.25 eV, which is too narrow for a finite field."], "structure_from_the_learned_potential": {"cubic_cell_side_angstrom": 14.65, "positions_angstrom": {"As": [[7.973, 6.362, 4.37], [11.399, 8.498, 4.312], [9.529, 11.424, 0.425], [10.724, 14.178, 3.67], [0.43, 0.133, 11.431], [9.495, 12.919, 13.085], [4.354, 6.793, 13.363], [12.88, 0.161, 4.778], [13.765, 13.082, 6.273], [11.983, 6.154, 4.557], [11.558, 12.019, 2.953], [12.888, 13.956, 14.012], [12.57, 2.394, 5.836], [12.596, 11.255, 5.065]], "Ge": [[14.493, 3.957, 11.398], [9.453, 5.587, 11.529], [5.739, 12.454, 0.349], [6.101, 13.432, 4.473], [3.608, 12.932, 9.934], [0.28, 11.067, 11.119], [11.71, 8.419, 10.455], [4.665, 5.579, 0.868], [5.166, 1.59, 2.127], [2.957, 9.169, 8.245], [9.354, 8.002, 3.133], [10.074, 8.45, 6.479], [6.544, 10.683, 8.2], [5.651, 6.711, 6.965], [9.648, 13.477, 5.782], [11.496, 5.212, 2.287], [2.353, 13.188, 2.631], [0.114, 5.846, 5.188], [13.354, 12.95, 1.551], [7.643, 3.622, 8.463], [0.492, 7.519, 13.334], [14.011, 2.529, 7.9], [3.073, 2.503, 13.628], [3.088, 9.117, 1.833], [6.908, 14.459, 8.74], [11.794, 12.081, 12.862], [7.873, 4.394, 2.848], [2.382, 0.522, 9.903], [2.572, 4.37, 7.723]], "Sb": [[2.718, 7.977, 4.782], [0.118, 10.108, 3.959], [6.274, 7.574, 10.842], [7.077, 11.79, 11.739], [8.275, 1.999, 12.192], [13.865, 4.6, 1.187]], "Te": [[12.88, 2.06, 10.206], [7.292, 14.046, 1.979], [1.776, 12.059, 5.105], [7.778, 0.623, 5.853], [8.747, 10.943, 5.991], [3.992, 2.55, 10.626], [14.573, 5.108, 8.008], [4.889, 9.228, 6.157], [0.426, 2.046, 13.309], [5.321, 2.189, 8.136], [11.22, 5.806, 9.672], [3.511, 9.218, 13.831], [6.099, 3.132, 4.191], [3.764, 6.514, 8.975], [4.47, 11.395, 2.503], [5.828, 14.279, 11.442], [5.178, 7.45, 2.56], [4.884, 12.897, 7.529], [9.188, 1.605, 9.56], [12.539, 11.981, 10.44], [3.88, 0.38, 4.183], [8.663, 11.975, 9.397], [10.094, 3.052, 2.693], [4.915, 10.213, 10.541], [10.122, 6.964, 0.895], [10.464, 0.294, 14.496], [7.051, 4.436, 11.044], [14.486, 3.304, 4.297], [14.587, 8.402, 10.745], [13.095, 5.647, 13.17], [11.446, 14.007, 7.589], [2.954, 3.648, 1.446], [3.386, 14.635, 14.632], [0.735, 8.481, 6.798], [12.136, 9.144, 7.894], [7.941, 10.202, 3.163], [8.686, 7.96, 12.354], [1.492, 1.085, 7.487], [7.734, 7.71, 8.45], [9.849, 5.434, 5.978], [7.332, 10.002, 0.253], [2.221, 5.644, 12.447], [1.803, 12.85, 12.879], [6.996, 4.528, 0.377], [10.274, 3.76, 13.208], [2.923, 5.197, 5.124], [11.518, 9.874, 14.174], [0.418, 11.073, 1.203], [1.339, 11.735, 8.814], [0.212, 6.956, 2.248], [14.418, 0.439, 2.625]]}}, "structure_relaxed_by_dft": {"cubic_cell_side_angstrom": 14.625, "positions_angstrom": {"As": [[7.848, 6.305, 4.359], [11.379, 8.416, 4.34], [9.447, 11.351, 0.448], [10.672, 14.177, 3.727], [0.468, 0.046, 11.504], [9.481, 12.971, 13.136], [4.41, 6.737, 13.326], [12.837, 0.239, 4.763], [13.589, 13.108, 6.324], [11.87, 6.069, 4.604], [11.474, 12.028, 2.965], [12.894, 14.002, 14.058], [12.569, 2.529, 5.783], [12.492, 11.267, 5.093]], "Ge": [[14.534, 3.848, 11.395], [9.437, 5.489, 11.453], [5.545, 12.804, 0.219], [6.139, 13.421, 4.385], [3.6, 12.893, 9.821], [0.392, 10.879, 11.338], [11.72, 8.399, 10.505], [4.564, 5.524, 0.886], [5.052, 1.589, 2.208], [3.107, 9.228, 8.27], [9.282, 7.998, 3.228], [10.13, 8.517, 6.565], [6.724, 10.717, 8.325], [5.767, 6.582, 7.03], [9.636, 13.417, 5.851], [11.393, 5.273, 2.273], [2.355, 13.062, 2.745], [0.16, 5.929, 5.377], [13.312, 12.959, 1.603], [7.578, 3.679, 8.314], [0.638, 7.129, 13.378], [13.998, 2.544, 7.881], [3.369, 2.663, 13.559], [3.044, 9.104, 1.703], [6.861, 14.506, 8.595], [11.793, 12.112, 12.916], [7.787, 4.344, 2.815], [2.253, 0.421, 9.764], [2.685, 4.481, 7.518]], "Sb": [[2.799, 8.381, 4.704], [14.592, 10.022, 3.997], [6.32, 7.621, 10.879], [6.921, 11.995, 11.973], [8.248, 1.934, 11.955], [13.722, 4.554, 1.113]], "Te": [[12.909, 2.018, 10.208], [7.183, 14.258, 1.874], [1.935, 11.728, 5.088], [7.778, 0.64, 5.788], [8.738, 10.912, 6.061], [3.841, 2.487, 10.274], [0.038, 5.122, 8.056], [5.077, 9.1, 6.204], [0.705, 2.004, 13.285], [5.25, 2.187, 7.852], [11.174, 5.836, 9.572], [3.085, 8.964, 13.608], [5.985, 3.164, 4.218], [3.759, 6.555, 8.962], [4.467, 11.377, 2.305], [5.731, 14.468, 11.362], [5.165, 7.492, 2.422], [4.885, 12.773, 7.464], [9.181, 1.686, 9.292], [12.668, 11.888, 10.545], [3.838, 0.28, 4.285], [8.646, 12.067, 9.672], [10.052, 3.054, 2.656], [4.942, 10.291, 10.622], [9.902, 6.99, 0.935], [10.48, 0.273, 0.03], [6.969, 4.377, 10.974], [14.576, 3.399, 4.366], [14.6, 8.218, 10.874], [13.027, 5.508, 13.088], [11.446, 13.824, 7.703], [2.773, 3.662, 1.408], [3.442, 0.071, 0.126], [0.875, 8.58, 6.829], [12.261, 9.156, 7.971], [7.801, 10.152, 3.123], [8.76, 7.918, 12.283], [1.385, 0.976, 7.358], [7.771, 7.832, 8.491], [9.684, 5.298, 5.912], [7.362, 9.767, 0.332], [2.435, 5.418, 12.237], [1.979, 12.875, 12.969], [6.851, 4.33, 0.353], [10.248, 3.629, 13.111], [2.907, 5.522, 4.971], [11.483, 9.876, 14.177], [0.322, 10.978, 1.307], [1.35, 11.608, 8.957], [0.232, 7.032, 1.69], [14.406, 0.466, 2.678]]}}, "structure_as_vasp_had_left_it": {"cubic_cell_side_angstrom": 14.636, "positions_angstrom": {"As": [[7.862, 6.314, 4.364], [11.401, 8.417, 4.346], [9.448, 11.384, 0.456], [10.681, 14.179, 3.718], [0.443, 0.054, 11.5], [9.479, 13.008, 13.149], [4.413, 6.742, 13.331], [12.848, 0.233, 4.756], [13.611, 13.113, 6.318], [11.893, 6.069, 4.618], [11.485, 12.023, 2.964], [12.912, 14.008, 14.06], [12.572, 2.528, 5.777], [12.505, 11.265, 5.101]], "Ge": [[14.539, 3.856, 11.41], [9.432, 5.483, 11.484], [5.563, 12.806, 0.216], [6.134, 13.431, 4.387], [3.59, 12.908, 9.838], [0.378, 10.901, 11.346], [11.704, 8.399, 10.523], [4.579, 5.529, 0.885], [5.06, 1.593, 2.196], [3.121, 9.239, 8.281], [9.303, 8.003, 3.226], [10.14, 8.499, 6.572], [6.719, 10.735, 8.33], [5.785, 6.581, 7.04], [9.643, 13.425, 5.845], [11.42, 5.266, 2.288], [2.356, 13.076, 2.727], [0.161, 5.936, 5.391], [13.324, 12.96, 1.598], [7.577, 3.699, 8.324], [0.633, 7.134, 13.406], [14.002, 2.545, 7.879], [3.366, 2.663, 13.559], [3.043, 9.108, 1.707], [6.862, 14.529, 8.593], [11.787, 12.133, 12.911], [7.805, 4.345, 2.824], [2.239, 0.426, 9.765], [2.688, 4.476, 7.524]], "Sb": [[2.813, 8.391, 4.704], [14.612, 10.021, 3.999], [6.312, 7.616, 10.887], [6.933, 12.032, 11.979], [8.247, 1.918, 11.96], [13.75, 4.546, 1.122]], "Te": [[12.922, 2.008, 10.215], [7.203, 14.263, 1.878], [1.938, 11.744, 5.086], [7.786, 0.643, 5.794], [8.757, 10.914, 6.069], [3.838, 2.492, 10.278], [0.029, 5.128, 8.068], [5.098, 9.107, 6.212], [0.696, 2.002, 13.3], [5.242, 2.212, 7.841], [11.173, 5.821, 9.602], [3.079, 8.969, 13.617], [5.991, 3.167, 4.22], [3.761, 6.558, 8.975], [4.476, 11.386, 2.309], [5.723, 14.507, 11.369], [5.18, 7.5, 2.424], [4.878, 12.786, 7.469], [9.18, 1.69, 9.288], [12.667, 11.912, 10.538], [3.834, 0.291, 4.276], [8.646, 12.117, 9.662], [10.071, 3.049, 2.675], [4.952, 10.303, 10.643], [9.94, 6.982, 0.937], [10.503, 0.287, 0.04], [6.96, 4.369, 10.994], [14.591, 3.4, 4.371], [14.591, 8.233, 10.902], [13.026, 5.509, 13.112], [11.46, 13.836, 7.697], [2.791, 3.658, 1.412], [3.454, 0.066, 0.108], [0.884, 8.589, 6.832], [12.282, 9.115, 7.98], [7.826, 10.169, 3.139], [8.736, 7.903, 12.335], [1.382, 0.98, 7.352], [7.791, 7.838, 8.508], [9.699, 5.309, 5.929], [7.364, 9.798, 0.337], [2.428, 5.42, 12.25], [1.97, 12.874, 12.965], [6.874, 4.339, 0.357], [10.252, 3.616, 13.134], [2.913, 5.525, 4.972], [11.479, 9.899, 14.175], [0.33, 10.979, 1.301], [1.346, 11.612, 8.96], [0.244, 7.041, 1.688], [14.412, 0.472, 2.661]]}}, "notes_on_the_results": {"why_null": "Values of youngs_modulus_gpa, bulk_modulus_gpa and shear_modulus_gpa that aren't known to be sound are left out."}, "run_times": ["melt and quench on a learned NEP in LAMMPS, and an anneal on PET-MAD-S 1.6, 6 runs (100 atoms): 1,008 to 1,131 s each on 4 vCPUs (AMD EPYC).", "r²SCAN+rVV10 relaxation in our DFT code, 6 runs (100 atoms): 56 to 202 s each on 8 vCPUs (AMD EPYC).", "r²SCAN optical spectrum and HSE06 levels in our DFT code, 6 runs (100 atoms): 120 to 212 s each on 16 vCPUs (AMD EPYC, Intel Xeon)."]}